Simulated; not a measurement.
{"formula": "SrBi2O4", "space_group": "C2/m", "property": "surface energy and band edges", "of": {"face": "(6 0 -1)", "termination": "Bi, with O (out of 4 O) at 0.58 Å, half a plane of O at 1.31 Å, Bi at 1.79 Å, Sr at 2.81 Å, Bi at 2.89 Å, half a plane of O at 3.48 Å, 3 O (out of 4 O) at 4.19 Å, Bi at 4.68 Å and Sr at 4.85 Å beneath it as cut"}, "method": {"name": "r²SCAN+rVV10 on a slab, with HSE06 for the band edges that are marked so", "program": "dft", "known_error": "In our tests on ten faces, ionisation energies were on average 0.4 eV off in HSE06 and 0.8 in r²SCAN, and up to 1.1 and 1.7 too low (MgO), and seven faces' affinities 0.3 and 0.4 eV off on average, and up to 0.9 and 1.2; the surface energy is untested."}, "notes": ["Layers, chains or molecules can stay where the learned potential left them, with forces under the limit, so the outer atoms' moves are unsure.", "The cut isn't flat, but goes round some atoms.", "The cut breaks 2.3 Sr–O (2.51 Å) bonds per nm², for the two new faces together.", "The slab is bare and stoichiometric. A learned potential (PET-OMat) chose its cut and starting positions, from which r²SCAN+rVV10 relaxed it, with its middle held. A reconstruction may have been missed.", "The remaining notes are on the crystal's structure and ground state.", "Without spin–orbit coupling, a wide gap in r²SCAN+rVV10 of an oxide of Bi is typically within about 10% of the measured edge of absorption.", "With spin–orbit coupling a gap in r²SCAN+rVV10 is usually too narrow, so it needn't be nearer the real one than the gap without."], "values": {"surface_energy_J_per_m2": 0.36, "ionisation_energy_eV": 5.1, "electron_affinity_eV": 2.03, "ionisation_energy_hse06_eV": 5.53, "electron_affinity_hse06_eV": 1.8, "gap_at_face_eV": 3.07, "tensile_surface_stress_averaged_over_directions_N_per_m": 0.2, "outer_atoms_move_out_from_slab_middle_A": {"Bi": 0.11}}, "structure": {"cell": {"a": 19.22, "b": 4.328, "c": 5.991, "beta": 93.55}, "sites": [["Sr", "4i", 0.2349, 0, 0.2605], ["Bi", "4i", 0.101, 0, 0.812], ["Bi", "4i", 0.4248, 0, 0.7258], ["O", "4i", 0.0914, 0, 0.1713], ["O", "4i", 0.2056, 0, 0.8501], ["O", "4i", 0.3268, 0, 0.5764], ["O", "4i", 0.4057, 0, 0.074]], "relaxed_in": "r²SCAN+rVV10", "starting_structure": "a calculated one from the Materials Project", "slab": {"atoms": 84, "thickness_A": 17.4, "surface_cell": {"a": 4.33, "b": 19.97, "gamma": 83.8}}}, "ground_state": {"method": "r²SCAN+rVV10", "program": "dft", "energy_above_hull_meV_per_atom": 0, "magnetic_order": "none"}, "notes_on_the_results": {"notes": ["The values leave out spin–orbit coupling, which takes the crystal's gap from 3.07 to 2.90 eV, and can move both band edges."]}, "run_times": {"this_property": ["The learned potential PET-OMat, first guess at the structure, which DFT may not use (14 atoms): 12 s on 4 vCPUs (AMD EPYC).", "The learned potential PET-OMat, screening and relaxations of candidate slabs, 3 runs (at most 128 atoms): from 76 s (1 face) to 3.0 min (15 faces) on 16 vCPUs, summing to 5.9 min.", "r²SCAN+rVV10 relaxation in a fixed cell, 6 runs (cell with vacuum): from 28 s (42 atoms, 12 k-points, 2 steps) to 17 min (56 atoms, 4 k-points, 8 steps) on 16 vCPUs, summing to 43 min.", "r²SCAN+rVV10 single point, 9 runs: from 14 s (28 atoms, 20 k-points, cell with vacuum) to 3.4 min (56 atoms, 10 k-points, cell with vacuum) on 16 vCPUs, summing to 12 min.", "r²SCAN+rVV10 single point, 3 runs: from 10 s (14 atoms, 50 k-points) to 22 s (28 atoms, 9 k-points, cell with vacuum) on 4 vCPUs (AMD EPYC), summing to 46 s.", "r²SCAN+rVV10 single point with band energies, 3 runs (cell with vacuum): from 47 s (42 atoms, 20 k-points, bands at 33 k-points) to 6.8 min (84 atoms, 10 k-points, bands at 16 k-points) on 16 vCPUs, summing to 13 min.", "r²SCAN+rVV10 single point with band energies, 2 runs (14 atoms, bands at 1 k-point): 10 s (25 k-points) and 13 s (35 k-points) on 4 vCPUs (AMD EPYC).", "HSE06 single point with band energies (14 atoms, 25 k-points, bands at 5 k-points): 65 s on 16 vCPUs (AMD EPYC).", "HSE06 single point, 3 runs (cell with vacuum): from 1.7 min (28 atoms, 9 k-points) to 54 min (56 atoms, 3 k-points) on 16 vCPUs (AMD EPYC), summing to 65 min.", "Together these used 37 vCPU-hours.", "These runs were for 3 cuts of its faces together."]}}